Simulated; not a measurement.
{"title": "The resistivity that dilute La adds to Ta", "method": "Plane-wave PAW DFT in our DFT code, at 570 eV with a Fermi–Dirac smearing of 0.1 eV. In a small cell of 64 sites, r²SCAN relaxed each defect from one or more shaken starts with no symmetry, and the lowest end was searched for lower electronic and magnetic states in each functional but LAK, which is run without spin, and only where r²SCAN finds no moment. A moment that gains under 0.01 eV is dropped. That form, and up to two within 0.2 eV of it, were then relaxed with their symmetry held in a large cell of 216 sites at the crystal's own lattice, which chose between them. The resistivity is that of a lone defect in the infinite metal, to all orders in the large cell's self-consistent potential (on 4×4×4 k-points), and is averaged over its equivalent sites and orientations. One at.% is one defect for each 100 of the crystal's atoms. PBEsol, RPBE and LAK take the same structure, scaled to their own volume of the crystal. It's the cold, dilute limit, with no phonons, clusters or Kondo effect, and with no spin–orbit coupling unless that is named.", "our tests": "In our r²SCAN tests on about ten symmetric defects in six good metals, a denser mesh or a smearing of 0.04 eV changed the resistivity by at most 2%, and a cell of half the size by at most 4% (or 5% for one very weak scatterer). On 28 impurities' places, about twice as many fresh starts of the same kinds found nothing lower by more than about 0.01 eV, but other kinds of start often did. The functionals' spread is no bound on the error. Where H, B, C, N, O, F, P, S, Cl or Ar stands for a host atom, it was also searched from farther off that site. That found a lower form or pair at about one site in five, as their records say. Other guests had that search only in a few roomy hosts. About 600 of the searched sites also had a wider search in VASP, which led to a still lower form or pair at about 4% of them, so some of the rest probably have one too.", "lab check": "This method passed its lab check on elemental metals. The main method differed from the measured residual resistivities of 67 solutes and vacancies, in 12 elemental metals, by 30% on average, where our limit for passing is 35%. The 6 vacancies were off by a factor of 1.6 on average (5 too high), and the 12 solutes in cobalt by a factor of 1.6 on average (11 too low). The worst was a magnetic solute, too low by a factor of 4.9 in r²SCAN, but within a quarter in three other functionals. The main method differed from 6 less certain values, among them Ru's only two, by a factor of 2.3 on average. We found no measurement for Rh, Ir or a compound.", "host": {"formula": "Ta", "structure": "bcc", "space group": "Im-3m (229)", "a, b and c in r²SCAN, Å": [3.305, 3.305, 3.305]}, "defects": [{"defect": "La on the Ta site", "the added resistivity in the dilute limit, in µΩ·cm per at.%, as a mean over directions": {"r²SCAN": 4.24, "PBEsol": 3.95, "RPBE": 4.07, "LAK": 4.55}, "the methods' range, as % of their mean": 14, "that resistivity from the small cell, in r²SCAN": {"relaxed": 4.24, "with the host's atoms left on their sites": 3.65, "relaxed, with spin–orbit coupling": 4.45}, "the relaxed defect, in r²SCAN": {"nearest atoms' distances from it, Å (and those of their sites in the perfect crystal)": ["8 Ta at 2.95 (2.86)", "6 Ta at 3.35 (3.31)"], "largest move of a host atom, Å": 0.09, "swelling of the crystal at a fixed number of sites, Å³, from the stress": 8.4, "Bader charge, e": 0.15}, "search": {"starts": 1}}], "series": ["The resistivity of La in place of an atom in conductors for wiring", "The resistivity of foreign atoms on the Ta site of Ta"], "structures, in r²SCAN": {"crystal": {"primitive vectors, Å": [[-1.6527, 1.6527, 1.6527], [1.6527, -1.6527, 1.6527], [1.6527, 1.6527, -1.6527]], "atoms, Å": ["Ta 0 0 0"], "supercell, in primitive vectors": [[6, 0, 0], [0, 6, 0], [0, 0, 6]]}, "La on the Ta site": {"place in the crystal, Å": [0.0, 0.0, 0.0], "nearest atoms, from there": ["La 0 0 0", "Ta 1.704 1.704 -1.704", "Ta -1.704 -1.704 1.704", "Ta 1.704 -1.704 1.704", "Ta -1.704 1.704 -1.704", "Ta -1.704 1.704 1.704", "Ta 1.704 1.704 1.704", "Ta 1.704 -1.704 -1.704", "Ta -1.704 -1.704 -1.704", "Ta 3.351 0 0", "Ta -3.351 0 0", "Ta 0 3.351 0", "Ta 0 0 3.351", "Ta 0 -3.351 0", "Ta 0 0 -3.351", "Ta 0 -3.31 3.31", "Ta 0 3.31 -3.31", "Ta -3.31 0 3.31", "Ta 3.31 3.31 0", "Ta 3.31 0 3.31", "Ta -3.31 3.31 0", "Ta 0 3.31 3.31", "Ta 0 -3.31 -3.31", "Ta 3.31 0 -3.31", "Ta 3.31 -3.31 0", "Ta -3.31 0 -3.31", "Ta -3.31 -3.31 0"]}}, "run_times": ["r²SCAN relaxation of the perfect crystal in our DFT code (1 atoms): 8 s on 8 vCPUs (AMD EPYC).", "r²SCAN relaxations from several starts, without symmetry, in our DFT code (64 atoms): 1,309 s on 16 vCPUs (Intel Xeon).", "r²SCAN search for lower electronic states in our DFT code, in which at least one calculation stopped for want of memory: 1,490 s on 16 vCPUs (Intel Xeon 6975P-C).", "r²SCAN search for lower electronic states in our DFT code (64 atoms): 61 s on one H100.", "PBEsol stresses of the perfect crystal, for its volume, in our DFT code (1 atoms): 8 s on 8 vCPUs (AMD EPYC).", "PBEsol search for lower electronic states in our DFT code, in which at least one calculation stopped for want of memory: 657 s on 16 vCPUs (Intel Xeon 6975P-C).", "PBEsol search for lower electronic states in our DFT code (64 atoms): 38 s on one H100.", "RPBE stresses of the perfect crystal, for its volume, in our DFT code (1 atoms): 8 s on 8 vCPUs (AMD EPYC).", "RPBE search for lower electronic states in our DFT code (64 atoms): 411 s on 16 vCPUs (Intel Xeon 6975P-C).", "r²SCAN relaxation in our DFT code (216 atoms): 942 s on 16 vCPUs (AMD EPYC 9R45).", "r²SCAN residual resistivity in our DFT code, in which at least one calculation stopped for want of memory: 107 s on 16 vCPUs (AMD EPYC 9755).", "r²SCAN residual resistivity in our DFT code (216 atoms): 52 s on one H100.", "PBEsol residual resistivity in our DFT code, in which at least one calculation stopped for want of memory: 72 s on 16 vCPUs (Intel Xeon 6975P-C).", "PBEsol residual resistivity in our DFT code (216 atoms): 44 s on one H100.", "RPBE residual resistivity in our DFT code, in which at least one calculation stopped for want of memory: 66 s on 16 vCPUs (AMD EPYC 9755).", "RPBE residual resistivity in our DFT code (216 atoms): 44 s on one H100.", "LAK stresses of the perfect crystal, for its volume, in our DFT code (1 atoms): 8 s on 8 vCPUs (AMD EPYC).", "LAK residual resistivity in our DFT code, in which at least one calculation stopped for want of memory: 67 s on 16 vCPUs (AMD EPYC 9755).", "LAK residual resistivity in our DFT code (216 atoms): 58 s on one H100.", "r²SCAN residual resistivity in our DFT code, 2 runs (64 atoms): 123 to 158 s each on 16 vCPUs (Intel Xeon 6975P-C, Intel Xeon Platinum 8488C).", "r²SCAN+SOC residual resistivity in our DFT code (64 atoms): 1,364 s on 16 vCPUs (AMD EPYC 9755).", "r²SCAN single point on the perfect supercell in our DFT code, 2 runs (64 to 216 atoms): 75 to 311 s each on 16 vCPUs (Intel Xeon, Intel Xeon 6975P-C).", "PBEsol single point on the perfect supercell in our DFT code (216 atoms): 241 s on 16 vCPUs (Intel Xeon 6975P-C).", "RPBE single point on the perfect supercell in our DFT code (216 atoms): 141 s on 16 vCPUs (AMD EPYC).", "r²SCAN stresses of the perfect crystal, for its volume, in our DFT code (1 atoms): 9 s on 8 vCPUs (AMD EPYC)."]}